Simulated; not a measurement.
{"formula": "CoZn2", "space_group": "Cmcm", "property": "relaxed structure and formation energy", "method": {"name": "r²SCAN", "program": "dft", "known_error": "On magnetic metals in our tests, it missed measured formation enthalpies by 0.08 eV per atom and volumes by 2% on average. Its competing phases and elements may have used any of our builds. Put on one zero, their energies agreed within 0.13 meV per atom in nine of ten, but about one magnetic run in fifty ended in another state."}, "notes": ["A learned potential took the relaxation's first steps, and DFT finished it. No distortion of lower symmetry was looked for, except any that an order of spins or orbitals brings, so the crystal may be unstable against one.", "The hull is built from a list of measured and predicted phases of these elements, in the same method. Most of those were relaxed by a learned potential and then loosely by DFT, which in a few left the potential's cell as it was.", "In our tests the cohesive energies of 22 transition metals missed by 0.4 eV per atom on average, and a compound carries its elements' errors in proportion.", "The states at the Fermi level are averaged over about 0.1 eV.", "A label such as Zn1 counts that element's sites, in the structure's order.", "The formation energy is relative to ferromagnetic fcc Co (lower in r²SCAN than its usual form) and hcp Zn.", "Our list of phases has no other structure of this formula, so none was compared.", "r²SCAN puts the magnetic metals Cr, Fe and Co too low in energy beside many of their compounds, so one that has been made can seem unstable, most of all where that element is among its competing phases. In our tests, the formation energies of CoSb, Co₂P, Zr₂Co, HfCo₂, FeGe, FeSi and Cr₃Si lay about 0.1 to 0.2 eV per atom above measured ones, but those of Pt's alloys with Cr or Fe (CrPt₃, FePt, FePt₃ and Fe₃Pt) lay about as far below.", "r²SCAN can give a metal moments that are too large, or that the real one lacks, and can choose the wrong order."], "caution": "Some of these results are doubtful; see the notes after them.", "values": {"formation_energy_eV_per_atom": 0.006, "energy_above_hull_meV_per_atom": 74, "cohesive_energy_eV_per_atom": 2.55, "band_gap_eV": 0.0, "states_at_fermi_level_per_eV_per_atom": 0.24, "unenhanced_sommerfeld_coefficient_mJ_per_K2_per_mol_of_atoms": 0.58, "density_g_per_cm3": 8.47, "volume_Å3_per_atom": 12.4, "magnetic_order": "antiferromagnetic", "kind_of_order_is_decided_in_this_method": true, "net_moment_μB_per_formula_unit": 0.0, "dimensions_of_bonding": 3, "is_polar": false, "nearest_neighbours_Å": {"Co–Co": 2.56, "Zn–Zn": 2.56}, "neighbours": {"Co": "2 Co at 2.56 Å and 10 Zn (2 at 2.57, 2 at 2.60 and 6 at 2.62 Å) [anticuboctahedron]", "Zn1": "6 Zn (4 at 2.56 and 2 at 2.63 Å) and 6 Co at 2.62 Å [anticuboctahedron]", "Zn2": "8 Zn (2 at 2.56, 4 at 2.61 and 2 at 2.63 Å) and 4 Co (2 at 2.57 and 2 at 2.60 Å) [anticuboctahedron]"}, "lowest_mixture_of_other_formulas": [{"formula": "Co2Zn3", "space_group": "P4_132", "share_of_atoms": 0.729, "formation_energy_eV_per_atom": -0.069, "structure_is_from": "our own calculations"}, {"formula": "Co2Zn11", "space_group": "I-43m", "share_of_atoms": 0.271, "formation_energy_eV_per_atom": -0.065, "structure_is_from": "the Materials Project"}], "energy_above_that_mixture_meV_per_atom": 74}, "structure": {"cell": {"a": 2.556, "b": 13.703, "c": 4.25}, "sites": [["Co", "4c", 0, 0.1149, 0.25], ["Zn", "4c", 0, 0.4479, 0.25], ["Zn", "4c", 0, 0.7798, 0.25]], "relaxed_in": "r²SCAN", "before_relaxation": {"source": "a calculated one from the Open Quantum Materials Database", "space_group": "Cmcm", "cell": {"a": 2.798, "b": 12.888, "c": 4.144}, "sites": [["Co", "4c", 0, 0.1032, 0.25], ["Zn", "4c", 0, 0.4389, 0.25], ["Zn", "4c", 0, 0.7679, 0.25]]}}, "notes_on_the_results": {"notes": ["In its magnetic order, a distortion shifts atoms by up to 0.03 Å, which is averaged out in the structure that is given.", "Its electrons could fill whole bands, but these overlap the next by at least 0.72 eV."]}, "run_times": {"relaxation_and_ground_state": ["The learned potential PET-OMat, first guess at the structure, which DFT may not use (6 atoms): 6 s on 4 vCPUs (AMD EPYC).", "r²SCAN single point, 13 runs: from 7 s (6 atoms, 120 k-points, spin-polarised) to 29 s (6 atoms, 1,260 k-points, spin-polarised) on 4 vCPUs (AMD EPYC), summing to 3.6 min.", "r²SCAN single point, 11 runs (spin-polarised): from 7 s (12 atoms, 240 k-points, light settings) to 32 s (24 atoms, 160 k-points, light settings) on 16 vCPUs (AMD EPYC), summing to 2.8 min.", "r²SCAN relaxation, 6 runs (spin-polarised): from 11 s (12 atoms, 240 k-points, 5 steps) to 77 s (12 atoms, 240 k-points, 12 steps) on 16 vCPUs (AMD EPYC), summing to 2.9 min.", "r²SCAN single point with band energies, 3 runs (12 atoms, 640 k-points, spin-polarised): from 16 s (bands at 68 k-points) to 46 s (bands at 389 k-points) on 16 vCPUs (AMD EPYC), summing to 87 s.", "Together these used 2.2 vCPU-hours."]}}